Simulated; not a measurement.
{"formula": "AlSb", "space_group": "F-43m", "property": "surface energy and band edges", "of": {"face": "(1 1 1)", "terminations": ["Sb, with Al at 0.89 Å beneath it as cut", "Al, with Sb at 0.89 Å beneath it as cut"]}, "method": {"name": "r²SCAN+rVV10 on a slab", "program": "dft"}, "notes": ["The cut breaks 6.1 Al–Sb (2.67 Å) bonds per nm², for the two new faces together.", "The slab's two sides differ, so its energy and stress are their means, and any pair of numbers is in the order of the terminations.", "The slab is bare and stoichiometric. A learned potential (PET-OMat) chose its cut.", "The values leave out spin–orbit coupling.", "The remaining notes are on the crystal's structure and ground state.", "The gap in r²SCAN+rVV10 is typically 20 to 30% too narrow, by our tests.", "With spin–orbit coupling a gap in r²SCAN+rVV10 is usually too narrow, so it needn't be nearer the real one than the gap without."], "caution": "Some of these results are doubtful; see the notes after them.", "structure": {"cell": {"a": 6.159}, "sites": [["Al", "4a", 0, 0, 0], ["Sb", "4c", 0.25, 0.25, 0.25]], "relaxed_in": "r²SCAN+rVV10", "starting_structure": "a measured one from the Crystallography Open Database", "slab": {"atoms": 12, "thickness_A": 21.3, "surface_cell": {"a": 4.35, "b": 4.35, "gamma": 120.0}}}, "values": {"mean_surface_energy_J_per_m2": null, "ionisation_energy_eV": null, "electron_affinity_eV": null}, "measured": ["The measured ionisation energy is 5.22 eV, on the (110) face, from the photoelectric threshold, on a cleaved single crystal (Fischer, Physical Review, 1965).", "The measured electron affinity is 3.6 eV, on the (110) face, from photoelectric threshold and band gap, on a cleaved single crystal (Fischer, Physical Review, 1965).", "A measured value depends on the face, and on how clean and flat the surface was."], "ground_state": {"method": "r²SCAN+rVV10", "program": "dft", "energy_above_hull_meV_per_atom": 0, "magnetic_order": "none"}, "notes_on_the_results": {"notes": ["As cut, the slab has an electric field inside, from a polar cut or from charge that passes between its sides, and it wasn't relaxed. Another termination of this face needn't have one. Such a field tilts a slab's levels, and makes its energy depend on its thickness. So its figures are unreliable, and none is given as a value."], "on_the_method": {"known_error": "None applies, since it gives no value."}}, "run_times": {"this_property": ["The learned potential PET-OMat, first guess at the structure, which DFT may not use (2 atoms): 10 s on 4 vCPUs (AMD EPYC).", "The learned potential PET-OMat, screening and relaxations of candidate slabs, 4 runs (at most 128 atoms): from 21 s (1 face) to 61 s (7 faces) on 16 vCPUs (AMD EPYC), summing to 2.5 min.", "r²SCAN+rVV10 relaxation in a fixed cell, 4 runs (cell with vacuum): from 28 s (14 atoms, 12 k-points, 3 steps) to 1.9 min (20 atoms, 9 k-points, 6 steps) on 16 vCPUs, summing to 5.8 min.", "r²SCAN+rVV10 single point, 12 runs: from 4 s (2 atoms, 175 k-points) to 87 s (4 atoms, 1,976 k-points) on 4 vCPUs, summing to 5.7 min.", "r²SCAN+rVV10 single point, 12 runs: from 17 s (2 atoms, 3,588 k-points) to 11 min (60 atoms, 42 k-points, cell with vacuum) on 16 vCPUs, summing to 29 min.", "r²SCAN+rVV10 single point with band energies, 2 runs (cell with vacuum): 74 s (20 atoms, 35 k-points, bands at 26 k-points) and 2.1 min (28 atoms, 25 k-points, bands at 16 k-points) on 16 vCPUs (Intel Xeon).", "r²SCAN+rVV10 single point with band energies, 2 runs (2 atoms, bands at 1 k-point): 3 s (6×6×6 k-mesh) and 3 s (5×5×5 k-mesh) on 4 vCPUs (Intel Xeon).", "HSE06 single point with band energies (2 atoms, 6×6×6 k-mesh, bands at 3 k-points): 43 s on 16 vCPUs (Intel Xeon).", "HSE06 single point, 2 runs (cell with vacuum): 79 s (14 atoms, 12 k-points) and 3.3 min (20 atoms, 9 k-points) on 16 vCPUs.", "Together these used 13 vCPU-hours.", "These runs were for 6 cuts of its faces together."]}}